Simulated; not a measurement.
{"formula": "Y6GeBi2Te3", "space_group": "C2/m", "property": "plasma frequency and Fermi velocity", "method": {"name": "r²SCAN+rVV10", "program": "The DFT code and BoltzTraP2 26.3.1", "known_error": "In our tests on 28 metals, its plasma frequencies missed the measured ones by 13% in the median and were mostly too high, most of all in the magnets Fe and FeSn, at 1.7 and 2.6 times the measured."}, "notes": ["BoltzTraP2 interpolated the bands from 457 irreducible k-points. The sums over the Fermi surface are at 300 K, without spin–orbit coupling. The plasma frequency is Drude's, unscreened. All electrons are taken to have one mean free path λ, which isn't calculated. Correlations that make electrons heavier are left out."], "values": {"plasma_frequency_eV": 3.47, "rms_fermi_velocity_1e5_m_per_s": 6.44, "resistivity_times_mean_free_path_1e-16_ohm_m2": 27.1, "lowest_plasma_frequency_eV": 3.32, "highest_plasma_frequency_eV": 3.69, "resistivity_times_mean_free_path_along_best_axis_1e-16_ohm_m2": 24.9, "resistivity_times_mean_free_path_along_worst_axis_1e-16_ohm_m2": 29.3}, "structure": {"cell": {"a": 19.007, "b": 4.339, "c": 8.736, "beta": 103.05}, "sites": [["Y", "4i", 0.1538, 0, 0.0782], ["Y", "4i", 0.1657, 0, 0.5809], ["Y", "4i", 0.4995, 0, 0.2228], ["Ge", "2a", 0, 0, 0], ["Bi", "4i", 0.3331, 0, 0.6666], ["Te", "2c", 0, 0, 0.5], ["Te", "4i", 0.3296, 0, 0.1646]], "relaxed_in": "r²SCAN+rVV10", "starting_structure": "a calculated one from the Alexandria database"}, "ground_state": {"method": "r²SCAN+rVV10", "program": "dft", "energy_above_hull_meV_per_atom": 13, "magnetic_order": "none"}, "notes_on_the_results": {"notes": ["The plasma frequency is 3.69 eV along b, 3.39 at 13° from the normal to the bc plane and 3.32 at 13° from c, with a root mean square of 3.47. On their own k-mesh, these sums have 0.33 states per eV and atom at the Fermi level.", "The resistivity times λ is 24.9 × 10⁻¹⁶ Ω m² along b, 27.4 at 11° from the normal to the bc plane and 29.3 at 11° from c, with a harmonic mean of 27.1."]}, "run_times": {"this_property": ["r²SCAN+rVV10 single point with band energies, 5 runs (12 atoms, 144 k-points): from 16 s (bands at 69 k-points) to 35 s (bands at 320 k-points) on 16 vCPUs (AMD EPYC), summing to 2.1 min.", "BoltzTraP2, band interpolation and Boltzmann transport, 3 runs (12 atoms, 4 bands): from 3 s (69 irreducible k-points) to 4 s (457 irreducible k-points) on 4 vCPUs (AMD EPYC), summing to 10 s.", "Together these used 35 vCPU-minutes."]}}